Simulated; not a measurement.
{"material": "amorphous Dy₂Hf₂O₇ on GaN", "family": "amorphous insulators on GaN and silicon carbide", "design": {"channel": "GaN", "host": "Hf", "guest": "Dy", "share": 0.5, "nitrogen": 0}, "what": "one periodic stack of amorphous Dy₂Hf₂O₇ and GaN(0001), with two interfaces", "formula": "Dy18Ga120Hf18H18N120O72", "method": "Quenched from the melt with the learned potential PET-MAD, and partly relaxed in r²SCAN (our DFT code) with the channel's inner planes held. The barriers use this stack's line-up, HSE06 edges for the channel, and dielectric-dependent PBE0 edges for the vibrating glass. The channel is two mirrored halves, whose backs are capped with hydrogen and face each other across a gap.", "check_against_measurements": {"summary": "Barriers for holes were compared with 18 photoemission values from three groups, mostly of simple oxides on GaN. A change of insulator within one group's values was 0.63 eV off, against 1.03 eV for predicting no change, but among the metal oxides alone it was hardly better than predicting no change. Barriers for electrons failed the same check (1.6 eV off, no better than no change), and oxynitrides, the interface's own dipole and the other properties are unchecked.", "properties": {"barrier for holes": {"bar": "missed, with an error in a change of 0.63 eV, where 0.5 was allowed and predicting no change gives 1.03", "least_change_taken_as_resolved": "0.65 eV"}}, "failed": {"barrier for electrons": "an error in a change of 1.63 eV, against a bar of 0.50 and 1.60 for predicting no change"}}, "known_limit": "Against 12 measured cases on GaN and SiC, ten of this method's conduction edges were within about 0.8 eV, as often high as low. MgO's was about 3 eV too low, and that of an oxide of Al and Ti 1.5 eV too high. So a change in the barrier for electrons between insulators was no better than predicting none. Where our DFT code holds a lanthanide's 4f shell in the core, it uses pslibrary's PAW files with an added f projector. That projector was set by agreement with VASP, so a repeat in VASP isn't wholly independent.", "caveats": ["The learned potential treated Dy as Y. DFT has Dy with its 4f shell in the core, so the edges leave out any 4f levels.", "By our own rule, a cell is partly crystallised if its cations' strongest Bragg peak is over half a perfect crystal's. Glassy ones have 0.15 to 0.4 of it, and some lie between.", "The hybrid's gaps of these glasses can miss those of real films by about 2 eV either way. Silica's is 9.9 eV against a measured 8.9 (Afanas'ev and Stesmans, 2000), and MgO's barriers on GaN are 2.3 eV for holes and 0.1 for electrons, against a measured 1.2 and 2.8 (Supardan and colleagues, 2019)."], "against_photoemission": "This very pair wasn't compared. In the check's HfO₂ on GaN, the barrier for holes is 0.31 eV above the median of 2 series of measurements (whose values span 1.3 eV). This design may miss by another amount.", "quench_ps": 13.8, "partly_crystallised": false, "strongest_bragg_peak_of_the_cations": 0.398, "barriers_ev": {"electrons": 1.927, "holes": 0.989}, "r2scan_gap_at_one_k_point_ev": 2.424, "largest_force_left_ev_angstrom": 0.051, "structure_from_learned_potential": {"lattice_angstrom": [[9.567, 5.524, 0.0], [-9.567, 5.524, 0.0], [0.0, 0.0, 44.871]], "sites_fractional": [["Ga", 0.0009, 0.4994, 0.6237], ["Ga", 0.1663, 0.8359, 0.6248], ["Ga", 0.9986, 0.9994, 0.6264], ["Ga", 0.1571, 0.326, 0.6267], ["Ga", 0.3325, 0.6719, 0.627], ["Ga", 0.3272, 0.1616, 0.626], ["Ga", 0.4941, 0.4936, 0.6268], ["Ga", 0.6652, 0.8309, 0.6265], ["Ga", 0.4991, 0.0028, 0.6269], ["Ga", 0.6648, 0.3338, 0.6247], ["Ga", 0.8327, 0.6651, 0.6162], ["Ga", 0.8281, 0.1694, 0.6247], ["N", 0.1664, 0.669, 0.6109], ["N", 0.3321, 0.9997, 0.6107], ["N", 0.1632, 0.1641, 0.611], ["N", 0.329, 0.499, 0.6133], ["N", 0.5009, 0.8339, 0.6117], ["N", 0.4949, 0.3301, 0.6116], ["N", 0.6621, 0.6616, 0.6113], ["N", 0.8309, 0.9995, 0.6124], ["N", 0.663, 0.1681, 0.6102], ["N", 0.8327, 0.4988, 0.6094], ["N", 0.9977, 0.8343, 0.6101], ["N", 0.9974, 0.332, 0.61], ["Ga", 0.1675, 0.6673, 0.5675], ["Ga", 0.3342, 0.0007, 0.5676], ["Ga", 0.1667, 0.1669, 0.5678], ["Ga", 0.3321, 0.4998, 0.5687], ["Ga", 0.4997, 0.8337, 0.5682], ["Ga", 0.4989, 0.3325, 0.5679], ["Ga", 0.6635, 0.6659, 0.5667], ["Ga", 0.8332, 0.0001, 0.5682], ["Ga", 0.6658, 0.1662, 0.5673], ["Ga", 0.8334, 0.4976, 0.5659], ["Ga", 0.0022, 0.8359, 0.5663], ["Ga", 0.0001, 0.3326, 0.5671], ["N", 0.0, 0.5, 0.5532], ["N", 0.1667, 0.8333, 0.5532], ["N", 0.0, 0.0, 0.5532], ["N", 0.1667, 0.3333, 0.5532], ["N", 0.3333, 0.6667, 0.5532], ["N", 0.3333, 0.1667, 0.5532], ["N", 0.5, 0.5, 0.5532], ["N", 0.6667, 0.8333, 0.5532], ["N", 0.5, 0.0, 0.5532], ["N", 0.6667, 0.3333, 0.5532], ["N", 0.8333, 0.6667, 0.5532], ["N", 0.8333, 0.1667, 0.5532], ["Ga", 0.0, 0.5, 0.5095], ["Ga", 0.1667, 0.8333, 0.5095], ["Ga", 0.0, 0.0, 0.5095], ["Ga", 0.1667, 0.3333, 0.5095], ["Ga", 0.3333, 0.6667, 0.5095], ["Ga", 0.3333, 0.1667, 0.5095], ["Ga", 0.5, 0.5, 0.5095], ["Ga", 0.6667, 0.8333, 0.5095], ["Ga", 0.5, 0.0, 0.5095], ["Ga", 0.6667, 0.3333, 0.5095], ["Ga", 0.8333, 0.6667, 0.5095], ["Ga", 0.8333, 0.1667, 0.5095], ["N", 0.1667, 0.6667, 0.4953], ["N", 0.3333, 1.0, 0.4953], ["N", 0.1667, 0.1667, 0.4953], ["N", 0.3333, 0.5, 0.4953], ["N", 0.5, 0.8333, 0.4953], ["N", 0.5, 0.3333, 0.4953], ["N", 0.6667, 0.6667, 0.4953], ["N", 0.8333, 1.0, 0.4953], ["N", 0.6667, 0.1667, 0.4953], ["N", 0.8333, 0.5, 0.4953], ["N", 0.0, 0.8333, 0.4953], ["N", 1.0, 0.3333, 0.4953], ["Ga", 0.1667, 0.6667, 0.4517], ["Ga", 0.3333, 1.0, 0.4517], ["Ga", 0.1667, 0.1667, 0.4517], ["Ga", 0.3333, 0.5, 0.4517], ["Ga", 0.5, 0.8333, 0.4517], ["Ga", 0.5, 0.3333, 0.4517], ["Ga", 0.6667, 0.6667, 0.4517], ["Ga", 0.8333, 1.0, 0.4517], ["Ga", 0.6667, 0.1667, 0.4517], ["Ga", 0.8333, 0.5, 0.4517], ["Ga", 0.0, 0.8333, 0.4517], ["Ga", 1.0, 0.3333, 0.4517], ["N", 0.0, 0.5, 0.4374], ["N", 0.1667, 0.8333, 0.4374], ["N", 0.0, 0.0, 0.4374], ["N", 0.1667, 0.3333, 0.4374], ["N", 0.3333, 0.6667, 0.4374], ["N", 0.3333, 0.1667, 0.4374], ["N", 0.5, 0.5, 0.4374], ["N", 0.6667, 0.8333, 0.4374], ["N", 0.5, 0.0, 0.4374], ["N", 0.6667, 0.3333, 0.4374], ["N", 0.8333, 0.6667, 0.4374], ["N", 0.8333, 0.1667, 0.4374], ["Ga", 0.0, 0.5, 0.3938], ["Ga", 0.1667, 0.8333, 0.3938], ["Ga", 0.0, 0.0, 0.3938], ["Ga", 0.1667, 0.3333, 0.3938], ["Ga", 0.3333, 0.6667, 0.3938], ["Ga", 0.3333, 0.1667, 0.3938], ["Ga", 0.5, 0.5, 0.3938], ["Ga", 0.6667, 0.8333, 0.3938], ["Ga", 0.5, 0.0, 0.3938], ["Ga", 0.6667, 0.3333, 0.3938], ["Ga", 0.8333, 0.6667, 0.3938], ["Ga", 0.8333, 0.1667, 0.3938], ["N", 0.1667, 0.6667, 0.3795], ["N", 0.3333, 1.0, 0.3795], ["N", 0.1667, 0.1667, 0.3795], ["N", 0.3333, 0.5, 0.3795], ["N", 0.5, 0.8333, 0.3795], ["N", 0.5, 0.3333, 0.3795], ["N", 0.6667, 0.6667, 0.3795], ["N", 0.8333, 1.0, 0.3795], ["N", 0.6667, 0.1667, 0.3795], ["N", 0.8333, 0.5, 0.3795], ["N", 0.0, 0.8333, 0.3795], ["N", 1.0, 0.3333, 0.3795], ["H", 0.3333, 1.0, 0.3568], ["H", 0.1667, 0.1667, 0.3568], ["H", 0.3333, 0.5, 0.3568], ["H", 0.5, 0.8333, 0.3568], ["H", 0.6667, 0.6667, 0.3568], ["H", 0.6667, 0.1667, 0.3568], ["H", 0.8333, 0.5, 0.3568], ["H", 0.0, 0.8333, 0.3568], ["H", 1.0, 0.3333, 0.3568], ["Ga", 0.002, 0.4972, 0.0001], ["Ga", 0.1694, 0.8317, 0.001], ["Ga", 0.0054, 0.0002, 0.0005], ["Ga", 0.1715, 0.3329, 0.0008], ["Ga", 0.3334, 0.6629, 0.9995], ["Ga", 0.3405, 0.1666, 0.9981], ["Ga", 0.506, 0.5006, 0.0031], ["Ga", 0.6646, 0.8277, 0.0014], ["Ga", 0.5012, 0.9963, 0.9985], ["Ga", 0.6686, 0.3354, 0.9997], ["Ga", 0.8371, 0.666, 0.9994], ["Ga", 0.8354, 0.1672, 0.0015], ["N", 0.1669, 0.6636, 0.0145], ["N", 0.337, 0.9992, 0.0138], ["N", 0.1719, 0.165, 0.0137], ["N", 0.3369, 0.5003, 0.0149], ["N", 0.5005, 0.8314, 0.0141], ["N", 0.5028, 0.332, 0.0152], ["N", 0.6737, 0.6681, 0.0153], ["N", 0.8345, 0.9974, 0.0139], ["N", 0.6663, 0.165, 0.0133], ["N", 0.8363, 0.5003, 0.0143], ["N", 0.0023, 0.8325, 0.0139], ["N", 0.0033, 0.3319, 0.0148], ["Ga", 0.1667, 0.6661, 0.0578], ["Ga", 0.3343, 0.0005, 0.0574], ["Ga", 0.168, 0.1665, 0.0575], ["Ga", 0.3337, 0.5005, 0.0581], ["Ga", 0.4996, 0.8333, 0.0577], ["Ga", 0.5002, 0.3325, 0.0581], ["Ga", 0.6682, 0.6671, 0.0585], ["Ga", 0.8337, 0.9996, 0.0578], ["Ga", 0.6659, 0.1663, 0.0574], ["Ga", 0.8337, 0.5001, 0.0577], ["Ga", 0.0001, 0.8329, 0.0578], ["Ga", 0.0007, 0.3335, 0.0581], ["N", 0.0, 0.5, 0.0721], ["N", 0.1667, 0.8333, 0.0721], ["N", 0.0, 0.0, 0.0721], ["N", 0.1667, 0.3333, 0.0721], ["N", 0.3333, 0.6667, 0.0721], ["N", 0.3333, 0.1667, 0.0721], ["N", 0.5, 0.5, 0.0721], ["N", 0.6667, 0.8333, 0.0721], ["N", 0.5, 0.0, 0.0721], ["N", 0.6667, 0.3333, 0.0721], ["N", 0.8333, 0.6667, 0.0721], ["N", 0.8333, 0.1667, 0.0721], ["Ga", 0.0, 0.5, 0.1158], ["Ga", 0.1667, 0.8333, 0.1158], ["Ga", 0.0, 0.0, 0.1158], ["Ga", 0.1667, 0.3333, 0.1158], ["Ga", 0.3333, 0.6667, 0.1158], ["Ga", 0.3333, 0.1667, 0.1158], ["Ga", 0.5, 0.5, 0.1158], ["Ga", 0.6667, 0.8333, 0.1158], ["Ga", 0.5, 0.0, 0.1158], ["Ga", 0.6667, 0.3333, 0.1158], ["Ga", 0.8333, 0.6667, 0.1158], ["Ga", 0.8333, 0.1667, 0.1158], ["N", 0.1667, 0.6667, 0.13], ["N", 0.3333, 1.0, 0.13], ["N", 0.1667, 0.1667, 0.13], ["N", 0.3333, 0.5, 0.13], ["N", 0.5, 0.8333, 0.13], ["N", 0.5, 0.3333, 0.13], ["N", 0.6667, 0.6667, 0.13], ["N", 0.8333, 1.0, 0.13], ["N", 0.6667, 0.1667, 0.13], ["N", 0.8333, 0.5, 0.13], ["N", 0.0, 0.8333, 0.13], ["N", 1.0, 0.3333, 0.13], ["Ga", 0.1667, 0.6667, 0.1736], ["Ga", 0.3333, 1.0, 0.1736], ["Ga", 0.1667, 0.1667, 0.1736], ["Ga", 0.3333, 0.5, 0.1736], ["Ga", 0.5, 0.8333, 0.1736], ["Ga", 0.5, 0.3333, 0.1736], ["Ga", 0.6667, 0.6667, 0.1736], ["Ga", 0.8333, 1.0, 0.1736], ["Ga", 0.6667, 0.1667, 0.1736], ["Ga", 0.8333, 0.5, 0.1736], ["Ga", 0.0, 0.8333, 0.1736], ["Ga", 1.0, 0.3333, 0.1736], ["N", 0.0, 0.5, 0.1879], ["N", 0.1667, 0.8333, 0.1879], ["N", 0.0, 0.0, 0.1879], ["N", 0.1667, 0.3333, 0.1879], ["N", 0.3333, 0.6667, 0.1879], ["N", 0.3333, 0.1667, 0.1879], ["N", 0.5, 0.5, 0.1879], ["N", 0.6667, 0.8333, 0.1879], ["N", 0.5, 0.0, 0.1879], ["N", 0.6667, 0.3333, 0.1879], ["N", 0.8333, 0.6667, 0.1879], ["N", 0.8333, 0.1667, 0.1879], ["Ga", 0.0, 0.5, 0.2315], ["Ga", 0.1667, 0.8333, 0.2315], ["Ga", 0.0, 0.0, 0.2315], ["Ga", 0.1667, 0.3333, 0.2315], ["Ga", 0.3333, 0.6667, 0.2315], ["Ga", 0.3333, 0.1667, 0.2315], ["Ga", 0.5, 0.5, 0.2315], ["Ga", 0.6667, 0.8333, 0.2315], ["Ga", 0.5, 0.0, 0.2315], ["Ga", 0.6667, 0.3333, 0.2315], ["Ga", 0.8333, 0.6667, 0.2315], ["Ga", 0.8333, 0.1667, 0.2315], ["N", 0.1667, 0.6667, 0.2458], ["N", 0.3333, 1.0, 0.2458], ["N", 0.1667, 0.1667, 0.2458], ["N", 0.3333, 0.5, 0.2458], ["N", 0.5, 0.8333, 0.2458], ["N", 0.5, 0.3333, 0.2458], ["N", 0.6667, 0.6667, 0.2458], ["N", 0.8333, 1.0, 0.2458], ["N", 0.6667, 0.1667, 0.2458], ["N", 0.8333, 0.5, 0.2458], ["N", 0.0, 0.8333, 0.2458], ["N", 1.0, 0.3333, 0.2458], ["H", 0.3333, 1.0, 0.2685], ["H", 0.1667, 0.1667, 0.2685], ["H", 0.3333, 0.5, 0.2685], ["H", 0.5, 0.8333, 0.2685], ["H", 0.6667, 0.6667, 0.2685], ["H", 0.6667, 0.1667, 0.2685], ["H", 0.8333, 0.5, 0.2685], ["H", 0.0, 0.8333, 0.2685], ["H", 1.0, 0.3333, 0.2685], ["O", 0.9217, 0.5459, 0.8538], ["Dy", 0.5867, 0.4891, 0.8668], ["Dy", 0.0339, 0.8466, 0.9262], ["O", 0.8199, 0.8329, 0.9118], ["O", 0.3585, 0.3233, 0.8484], ["O", 0.6626, 0.8001, 0.6673], ["O", 0.1957, 0.0275, 0.7835], ["O", 0.7388, 0.0078, 0.7857], ["Hf", 0.9087, 0.1305, 0.8119], ["Hf", 0.7926, 0.1872, 0.8747], ["O", 0.4628, 0.8076, 0.8251], ["O", 0.0263, 0.6502, 0.9111], ["O", 0.5755, 0.4701, 0.7257], ["O", 0.9257, 0.53, 0.7181], ["Hf", 0.1951, 0.354, 0.8616], ["Hf", 0.8287, 0.9858, 0.9407], ["O", 0.7534, 0.0065, 0.8469], ["Dy", 0.938, 0.123, 0.6941], ["O", 0.2935, 0.5531, 0.7798], ["O", 0.3129, 0.1482, 0.6674], ["O", 0.3174, 0.1303, 0.7276], ["Dy", 0.819, 0.8904, 0.7535], ["O", 0.6334, 0.7174, 0.7804], ["O", 0.3507, 0.0742, 0.8434], ["Dy", 0.0697, 0.4252, 0.756], ["O", 0.7273, 0.5452, 0.9057], ["O", 0.8401, 0.6624, 0.957], ["O", 0.3256, 0.9954, 0.9059], ["O", 0.0414, 0.0429, 0.7277], ["O", 0.9846, 0.4725, 0.959], ["Dy", 0.4516, 0.5273, 0.7597], ["O", 0.378, 0.3189, 0.7822], ["Hf", 0.6399, 0.6464, 0.6964], ["O", 0.0458, 0.1773, 0.8459], ["O", 0.0587, 0.4008, 0.8866], ["O", 0.4907, 0.9817, 0.9562], ["O", 0.9944, 0.9903, 0.9581], ["Dy", 0.3624, 0.3575, 0.9348], ["O", 0.0043, 0.9935, 0.6675], ["O", 0.6674, 0.2785, 0.7202], ["O", 0.8441, 0.1558, 0.9602], ["O", 0.5943, 0.0825, 0.8839], ["Dy", 0.124, 0.6752, 0.6952], ["Dy", 0.5433, 0.1717, 0.9276], ["O", 0.3255, 0.6735, 0.9591], ["Dy", 0.5273, 0.874, 0.6958], ["O", 0.3259, 0.683, 0.6682], ["Dy", 0.8837, 0.9285, 0.8668], ["Hf", 0.258, 0.6605, 0.8089], ["O", 0.2311, 0.8029, 0.7835], ["O", 0.0449, 0.2167, 0.778], ["O", 0.6843, 0.7176, 0.8492], ["Hf", 0.4437, 0.228, 0.8112], ["Hf", 0.2855, 0.1295, 0.8805], ["O", 0.2557, 0.3587, 0.733], ["Dy", 0.2884, 0.4844, 0.6918], ["Dy", 0.4981, 0.2825, 0.6963], ["O", 0.494, 0.5539, 0.9041], ["Hf", 0.3209, 0.9673, 0.7554], ["O", 0.8489, 0.2662, 0.8323], ["Dy", 0.681, 0.1338, 0.7527], ["Dy", 0.017, 0.323, 0.9325], ["O", 0.1737, 0.8346, 0.9595], ["Hf", 0.6549, 0.6492, 0.9315], ["Hf", 0.6499, 0.8244, 0.8175], ["O", 0.4939, 0.4844, 0.6688], ["O", 0.9043, 0.9294, 0.8127], ["O", 0.4909, 0.1231, 0.7818], ["O", 0.1322, 0.3056, 0.6673], ["O", 0.4757, 0.9588, 0.7351], ["O", 0.681, 0.3628, 0.6651], ["O", 0.1468, 0.8465, 0.665], ["O", 0.2351, 0.5435, 0.8467], ["O", 0.8012, 0.723, 0.7246], ["Hf", 0.3204, 0.8186, 0.9364], ["O", 0.9902, 0.5005, 0.664], ["O", 0.8228, 0.19, 0.6653], ["Hf", 0.8419, 0.4918, 0.9326], ["O", 0.1947, 0.5647, 0.7215], ["O", 0.0537, 0.518, 0.8002], ["O", 0.1696, 0.8604, 0.7234], ["O", 0.3028, 0.7431, 0.8948], ["Hf", 0.1026, 0.6023, 0.8739], ["Hf", 0.8345, 0.3527, 0.6911], ["O", 0.3734, 0.1884, 0.958], ["O", 0.5302, 0.5185, 0.9626], ["O", 0.1842, 0.7632, 0.8421], ["O", 0.4964, 0.6633, 0.7172], ["O", 0.2035, 0.2561, 0.899], ["O", 0.7396, 0.9789, 0.7216], ["O", 0.6662, 0.8187, 0.9589], ["O", 0.467, 0.2817, 0.8993], ["O", 0.182, 0.3391, 0.9599], ["O", 0.882, 0.6304, 0.7914], ["Dy", 0.4035, 0.9136, 0.8619], ["O", 0.6812, 0.3488, 0.9588], ["Hf", 0.8535, 0.4514, 0.8142], ["Hf", 0.1968, 0.1843, 0.757], ["Hf", 0.1607, 0.9976, 0.6938], ["O", 0.8775, 0.1006, 0.9022], ["O", 0.6299, 0.3763, 0.8261], ["O", 0.5043, 0.0103, 0.6667], ["O", 0.8059, 0.3494, 0.7739], ["Dy", 0.7773, 0.516, 0.7483], ["Dy", 0.0657, 0.8234, 0.8083], ["O", 0.8002, 0.3168, 0.9089], ["O", 0.9157, 0.2727, 0.7225], ["O", 0.0836, 0.9606, 0.8825]]}, "structure_after_r2scan": {"lattice_angstrom": [[9.567, 5.524, 0.0], [-9.567, 5.524, 0.0], [0.0, 0.0, 44.871]], "sites_fractional": [["Ga", 0.9998, 0.5, 0.6239], ["Ga", 0.1655, 0.8365, 0.6249], ["Ga", 0.9978, 0.9997, 0.6265], ["Ga", 0.156, 0.3261, 0.6269], ["Ga", 0.3315, 0.6727, 0.6272], ["Ga", 0.3268, 0.162, 0.6262], ["Ga", 0.4939, 0.4945, 0.6269], ["Ga", 0.6641, 0.8319, 0.6266], ["Ga", 0.4985, 0.0033, 0.627], ["Ga", 0.6638, 0.3338, 0.6249], ["Ga", 0.8321, 0.6655, 0.6168], ["Ga", 0.8273, 0.1706, 0.6249], ["N", 0.1655, 0.6696, 0.611], ["N", 0.3315, 0.0003, 0.6108], ["N", 0.1628, 0.1646, 0.6111], ["N", 0.3284, 0.4994, 0.6135], ["N", 0.5, 0.8344, 0.6117], ["N", 0.4943, 0.3307, 0.6117], ["N", 0.6616, 0.6626, 0.6115], ["N", 0.8304, 0.0005, 0.6125], ["N", 0.6624, 0.1686, 0.6102], ["N", 0.8315, 0.4989, 0.6095], ["N", 0.997, 0.8348, 0.6102], ["N", 0.9968, 0.3329, 0.6101], ["Ga", 0.1674, 0.6675, 0.5677], ["Ga", 0.3342, 0.0008, 0.5678], ["Ga", 0.1667, 0.167, 0.5679], ["Ga", 0.3318, 0.4999, 0.5689], ["Ga", 0.4996, 0.8338, 0.5683], ["Ga", 0.4987, 0.3325, 0.568], ["Ga", 0.6636, 0.6661, 0.567], ["Ga", 0.8331, 0.0004, 0.5684], ["Ga", 0.6657, 0.1662, 0.5675], ["Ga", 0.8331, 0.4978, 0.5662], ["Ga", 0.002, 0.8359, 0.5665], ["Ga", 0.0, 0.3328, 0.5673], ["N", 0.0, 0.5, 0.5532], ["N", 0.1667, 0.8333, 0.5532], ["N", 0.0, 0.0, 0.5532], ["N", 0.1667, 0.3333, 0.5532], ["N", 0.3333, 0.6667, 0.5532], ["N", 0.3333, 0.1667, 0.5532], ["N", 0.5, 0.5, 0.5532], ["N", 0.6667, 0.8333, 0.5532], ["N", 0.5, 0.0, 0.5532], ["N", 0.6667, 0.3333, 0.5532], ["N", 0.8333, 0.6667, 0.5532], ["N", 0.8333, 0.1667, 0.5532], ["Ga", 0.0, 0.5, 0.5095], ["Ga", 0.1667, 0.8333, 0.5095], ["Ga", 0.0, 0.0, 0.5095], ["Ga", 0.1667, 0.3333, 0.5095], ["Ga", 0.3333, 0.6667, 0.5095], ["Ga", 0.3333, 0.1667, 0.5095], ["Ga", 0.5, 0.5, 0.5095], ["Ga", 0.6667, 0.8333, 0.5095], ["Ga", 0.5, 0.0, 0.5095], ["Ga", 0.6667, 0.3333, 0.5095], ["Ga", 0.8333, 0.6667, 0.5095], ["Ga", 0.8333, 0.1667, 0.5095], ["N", 0.1667, 0.6667, 0.4953], ["N", 0.3333, 1.0, 0.4953], ["N", 0.1667, 0.1667, 0.4953], ["N", 0.3333, 0.5, 0.4953], ["N", 0.5, 0.8333, 0.4953], ["N", 0.5, 0.3333, 0.4953], ["N", 0.6667, 0.6667, 0.4953], ["N", 0.8333, 1.0, 0.4953], ["N", 0.6667, 0.1667, 0.4953], ["N", 0.8333, 0.5, 0.4953], ["N", 0.0, 0.8333, 0.4953], ["N", 1.0, 0.3333, 0.4953], ["Ga", 0.1667, 0.6667, 0.4517], ["Ga", 0.3333, 1.0, 0.4517], ["Ga", 0.1667, 0.1667, 0.4517], ["Ga", 0.3333, 0.5, 0.4517], ["Ga", 0.5, 0.8333, 0.4517], ["Ga", 0.5, 0.3333, 0.4517], ["Ga", 0.6667, 0.6667, 0.4517], ["Ga", 0.8333, 1.0, 0.4517], ["Ga", 0.6667, 0.1667, 0.4517], ["Ga", 0.8333, 0.5, 0.4517], ["Ga", 0.0, 0.8333, 0.4517], ["Ga", 1.0, 0.3333, 0.4517], ["N", 0.0, 0.5, 0.4374], ["N", 0.1667, 0.8333, 0.4374], ["N", 0.0, 0.0, 0.4374], ["N", 0.1667, 0.3333, 0.4374], ["N", 0.3333, 0.6667, 0.4374], ["N", 0.3333, 0.1667, 0.4374], ["N", 0.5, 0.5, 0.4374], ["N", 0.6667, 0.8333, 0.4374], ["N", 0.5, 0.0, 0.4374], ["N", 0.6667, 0.3333, 0.4374], ["N", 0.8333, 0.6667, 0.4374], ["N", 0.8333, 0.1667, 0.4374], ["Ga", 0.0, 0.5, 0.3938], ["Ga", 0.1667, 0.8333, 0.3938], ["Ga", 0.0, 0.0, 0.3938], ["Ga", 0.1667, 0.3333, 0.3938], ["Ga", 0.3333, 0.6667, 0.3938], ["Ga", 0.3333, 0.1667, 0.3938], ["Ga", 0.5, 0.5, 0.3938], ["Ga", 0.6667, 0.8333, 0.3938], ["Ga", 0.5, 0.0, 0.3938], ["Ga", 0.6667, 0.3333, 0.3938], ["Ga", 0.8333, 0.6667, 0.3938], ["Ga", 0.8333, 0.1667, 0.3938], ["N", 0.1667, 0.6667, 0.3795], ["N", 0.3333, 1.0, 0.3795], ["N", 0.1667, 0.1667, 0.3795], ["N", 0.3333, 0.5, 0.3795], ["N", 0.5, 0.8333, 0.3795], ["N", 0.5, 0.3333, 0.3795], ["N", 0.6667, 0.6667, 0.3795], ["N", 0.8333, 1.0, 0.3795], ["N", 0.6667, 0.1667, 0.3795], ["N", 0.8333, 0.5, 0.3795], ["N", 0.0, 0.8333, 0.3795], ["N", 1.0, 0.3333, 0.3795], ["H", 0.3333, 1.0, 0.3568], ["H", 0.1667, 0.1667, 0.3568], ["H", 0.3333, 0.5, 0.3568], ["H", 0.5, 0.8333, 0.3568], ["H", 0.6667, 0.6667, 0.3568], ["H", 0.6667, 0.1667, 0.3568], ["H", 0.8333, 0.5, 0.3568], ["H", 0.0, 0.8333, 0.3568], ["H", 1.0, 0.3333, 0.3568], ["Ga", 0.0024, 0.498, 0.9999], ["Ga", 0.1696, 0.8327, 0.0007], ["Ga", 0.0058, 0.0008, 0.0004], ["Ga", 0.1722, 0.3339, 0.0005], ["Ga", 0.3338, 0.6645, 0.9994], ["Ga", 0.3413, 0.168, 0.9979], ["Ga", 0.5065, 0.5017, 0.0026], ["Ga", 0.6652, 0.8288, 0.0012], ["Ga", 0.5013, 0.9973, 0.9983], ["Ga", 0.6694, 0.3365, 0.9994], ["Ga", 0.8376, 0.6667, 0.9991], ["Ga", 0.8359, 0.1674, 0.0014], ["N", 0.1673, 0.6648, 0.0144], ["N", 0.3373, 0.0002, 0.0138], ["N", 0.1724, 0.1659, 0.0137], ["N", 0.3377, 0.5016, 0.0147], ["N", 0.5014, 0.8327, 0.014], ["N", 0.5039, 0.3335, 0.015], ["N", 0.6742, 0.6691, 0.0151], ["N", 0.8354, 0.9979, 0.014], ["N", 0.6669, 0.166, 0.0132], ["N", 0.8371, 0.5012, 0.0141], ["N", 0.0026, 0.8331, 0.0139], ["N", 0.0039, 0.3326, 0.0147], ["Ga", 0.1666, 0.6662, 0.0577], ["Ga", 0.3343, 0.0007, 0.0573], ["Ga", 0.1681, 0.1667, 0.0574], ["Ga", 0.3337, 0.5006, 0.0579], ["Ga", 0.4998, 0.8335, 0.0576], ["Ga", 0.5003, 0.3326, 0.0579], ["Ga", 0.6683, 0.6672, 0.0583], ["Ga", 0.8337, 0.9996, 0.0578], ["Ga", 0.6659, 0.1665, 0.0573], ["Ga", 0.8337, 0.5003, 0.0575], ["Ga", 0.0, 0.8329, 0.0576], ["Ga", 0.0008, 0.3338, 0.0579], ["N", 0.0, 0.5, 0.0721], ["N", 0.1667, 0.8333, 0.0721], ["N", 0.0, 0.0, 0.0721], ["N", 0.1667, 0.3333, 0.0721], ["N", 0.3333, 0.6667, 0.0721], ["N", 0.3333, 0.1667, 0.0721], ["N", 0.5, 0.5, 0.0721], ["N", 0.6667, 0.8333, 0.0721], ["N", 0.5, 0.0, 0.0721], ["N", 0.6667, 0.3333, 0.0721], ["N", 0.8333, 0.6667, 0.0721], ["N", 0.8333, 0.1667, 0.0721], ["Ga", 0.0, 0.5, 0.1158], ["Ga", 0.1667, 0.8333, 0.1158], ["Ga", 0.0, 0.0, 0.1158], ["Ga", 0.1667, 0.3333, 0.1158], ["Ga", 0.3333, 0.6667, 0.1158], ["Ga", 0.3333, 0.1667, 0.1158], ["Ga", 0.5, 0.5, 0.1158], ["Ga", 0.6667, 0.8333, 0.1158], ["Ga", 0.5, 0.0, 0.1158], ["Ga", 0.6667, 0.3333, 0.1158], ["Ga", 0.8333, 0.6667, 0.1158], ["Ga", 0.8333, 0.1667, 0.1158], ["N", 0.1667, 0.6667, 0.13], ["N", 0.3333, 1.0, 0.13], ["N", 0.1667, 0.1667, 0.13], ["N", 0.3333, 0.5, 0.13], ["N", 0.5, 0.8333, 0.13], ["N", 0.5, 0.3333, 0.13], ["N", 0.6667, 0.6667, 0.13], ["N", 0.8333, 1.0, 0.13], ["N", 0.6667, 0.1667, 0.13], ["N", 0.8333, 0.5, 0.13], ["N", 0.0, 0.8333, 0.13], ["N", 1.0, 0.3333, 0.13], ["Ga", 0.1667, 0.6667, 0.1736], ["Ga", 0.3333, 1.0, 0.1736], ["Ga", 0.1667, 0.1667, 0.1736], ["Ga", 0.3333, 0.5, 0.1736], ["Ga", 0.5, 0.8333, 0.1736], ["Ga", 0.5, 0.3333, 0.1736], ["Ga", 0.6667, 0.6667, 0.1736], ["Ga", 0.8333, 1.0, 0.1736], ["Ga", 0.6667, 0.1667, 0.1736], ["Ga", 0.8333, 0.5, 0.1736], ["Ga", 0.0, 0.8333, 0.1736], ["Ga", 1.0, 0.3333, 0.1736], ["N", 0.0, 0.5, 0.1879], ["N", 0.1667, 0.8333, 0.1879], ["N", 0.0, 0.0, 0.1879], ["N", 0.1667, 0.3333, 0.1879], ["N", 0.3333, 0.6667, 0.1879], ["N", 0.3333, 0.1667, 0.1879], ["N", 0.5, 0.5, 0.1879], ["N", 0.6667, 0.8333, 0.1879], ["N", 0.5, 0.0, 0.1879], ["N", 0.6667, 0.3333, 0.1879], ["N", 0.8333, 0.6667, 0.1879], ["N", 0.8333, 0.1667, 0.1879], ["Ga", 0.0, 0.5, 0.2315], ["Ga", 0.1667, 0.8333, 0.2315], ["Ga", 0.0, 0.0, 0.2315], ["Ga", 0.1667, 0.3333, 0.2315], ["Ga", 0.3333, 0.6667, 0.2315], ["Ga", 0.3333, 0.1667, 0.2315], ["Ga", 0.5, 0.5, 0.2315], ["Ga", 0.6667, 0.8333, 0.2315], ["Ga", 0.5, 0.0, 0.2315], ["Ga", 0.6667, 0.3333, 0.2315], ["Ga", 0.8333, 0.6667, 0.2315], ["Ga", 0.8333, 0.1667, 0.2315], ["N", 0.1667, 0.6667, 0.2458], ["N", 0.3333, 1.0, 0.2458], ["N", 0.1667, 0.1667, 0.2458], ["N", 0.3333, 0.5, 0.2458], ["N", 0.5, 0.8333, 0.2458], ["N", 0.5, 0.3333, 0.2458], ["N", 0.6667, 0.6667, 0.2458], ["N", 0.8333, 1.0, 0.2458], ["N", 0.6667, 0.1667, 0.2458], ["N", 0.8333, 0.5, 0.2458], ["N", 0.0, 0.8333, 0.2458], ["N", 1.0, 0.3333, 0.2458], ["H", 0.3333, 1.0, 0.2685], ["H", 0.1667, 0.1667, 0.2685], ["H", 0.3333, 0.5, 0.2685], ["H", 0.5, 0.8333, 0.2685], ["H", 0.6667, 0.6667, 0.2685], ["H", 0.6667, 0.1667, 0.2685], ["H", 0.8333, 0.5, 0.2685], ["H", 0.0, 0.8333, 0.2685], ["H", 1.0, 0.3333, 0.2685], ["O", 0.9254, 0.547, 0.8541], ["Dy", 0.5868, 0.4924, 0.8664], ["Dy", 0.0376, 0.8507, 0.925], ["O", 0.822, 0.8346, 0.9113], ["O", 0.3579, 0.3238, 0.8479], ["O", 0.6612, 0.8027, 0.6673], ["O", 0.1946, 0.031, 0.7835], ["O", 0.7373, 0.0119, 0.7855], ["Hf", 0.9061, 0.1355, 0.8114], ["Hf", 0.7897, 0.1863, 0.8746], ["O", 0.4626, 0.8079, 0.8247], ["O", 0.0304, 0.6539, 0.9111], ["O", 0.5768, 0.4767, 0.7258], ["O", 0.9266, 0.5323, 0.7187], ["Hf", 0.1938, 0.354, 0.8614], ["Hf", 0.8309, 0.9859, 0.9402], ["O", 0.749, 0.0092, 0.8469], ["Dy", 0.9349, 0.1233, 0.6942], ["O", 0.2882, 0.5532, 0.7787], ["O", 0.3132, 0.151, 0.6674], ["O", 0.317, 0.1323, 0.7276], ["Dy", 0.8212, 0.8949, 0.7537], ["O", 0.634, 0.7206, 0.7799], ["O", 0.3561, 0.0768, 0.8431], ["Dy", 0.0611, 0.4275, 0.7563], ["O", 0.7268, 0.545, 0.9055], ["O", 0.8418, 0.6638, 0.9568], ["O", 0.3217, 0.9966, 0.9062], ["O", 0.0403, 0.0462, 0.7278], ["O", 0.9855, 0.4738, 0.959], ["Dy", 0.4504, 0.5312, 0.7596], ["O", 0.3772, 0.3232, 0.7822], ["Hf", 0.6393, 0.6502, 0.6968], ["O", 0.0413, 0.1789, 0.8459], ["O", 0.0692, 0.4085, 0.8876], ["O", 0.4894, 0.9839, 0.9562], ["O", 0.9951, 0.99, 0.9581], ["Dy", 0.3631, 0.3591, 0.9342], ["O", 0.0034, 0.995, 0.6675], ["O", 0.6672, 0.2867, 0.7208], ["O", 0.8449, 0.154, 0.9603], ["O", 0.593, 0.0837, 0.8849], ["Dy", 0.1239, 0.6768, 0.6954], ["Dy", 0.543, 0.1743, 0.9275], ["O", 0.326, 0.6777, 0.9592], ["Dy", 0.5258, 0.8754, 0.6964], ["O", 0.3236, 0.6846, 0.6683], ["Dy", 0.8837, 0.9332, 0.8661], ["Hf", 0.259, 0.6631, 0.8082], ["O", 0.232, 0.8073, 0.7833], ["O", 0.0445, 0.2223, 0.7778], ["O", 0.685, 0.7211, 0.8491], ["Hf", 0.4434, 0.2315, 0.811], ["Hf", 0.2869, 0.1306, 0.8798], ["O", 0.2625, 0.3603, 0.7319], ["Dy", 0.2878, 0.4858, 0.6917], ["Dy", 0.4962, 0.2889, 0.6969], ["O", 0.4951, 0.5566, 0.904], ["Hf", 0.3211, 0.9722, 0.7553], ["O", 0.8473, 0.2697, 0.8326], ["Dy", 0.681, 0.138, 0.7523], ["Dy", 0.0162, 0.3234, 0.9325], ["O", 0.1734, 0.8372, 0.9594], ["Hf", 0.6565, 0.6506, 0.9311], ["Hf", 0.6514, 0.8274, 0.817], ["O", 0.4951, 0.487, 0.6689], ["O", 0.8989, 0.9339, 0.8124], ["O", 0.4919, 0.129, 0.7812], ["O", 0.1294, 0.3068, 0.6674], ["O", 0.4753, 0.9621, 0.7351], ["O", 0.6781, 0.3618, 0.6652], ["O", 0.1462, 0.8486, 0.665], ["O", 0.2336, 0.5429, 0.8457], ["O", 0.802, 0.7276, 0.7244], ["Hf", 0.3199, 0.8215, 0.9361], ["O", 0.9872, 0.5041, 0.6641], ["O", 0.8225, 0.1933, 0.6653], ["Hf", 0.8442, 0.4943, 0.9321], ["O", 0.1909, 0.5617, 0.7213], ["O", 0.0534, 0.5252, 0.8002], ["O", 0.1699, 0.8627, 0.7232], ["O", 0.3081, 0.7481, 0.8945], ["Hf", 0.1078, 0.6056, 0.8738], ["Hf", 0.8326, 0.3552, 0.6913], ["O", 0.3753, 0.1919, 0.9579], ["O", 0.5314, 0.5195, 0.9623], ["O", 0.188, 0.7668, 0.842], ["O", 0.4941, 0.6655, 0.7171], ["O", 0.2042, 0.2551, 0.8985], ["O", 0.7383, 0.98, 0.7215], ["O", 0.6694, 0.8208, 0.9589], ["O", 0.4678, 0.284, 0.899], ["O", 0.1825, 0.3389, 0.9598], ["O", 0.8819, 0.6346, 0.7915], ["Dy", 0.407, 0.9152, 0.8611], ["O", 0.6833, 0.3506, 0.9585], ["Hf", 0.8534, 0.4555, 0.8144], ["Hf", 0.1966, 0.1889, 0.757], ["Hf", 0.1605, 0.9997, 0.6938], ["O", 0.8778, 0.1027, 0.902], ["O", 0.6301, 0.3798, 0.8256], ["O", 0.5052, 0.011, 0.6667], ["O", 0.8102, 0.3537, 0.774], ["Dy", 0.7767, 0.5192, 0.7485], ["Dy", 0.0694, 0.8255, 0.8086], ["O", 0.8053, 0.3199, 0.9087], ["O", 0.9092, 0.2715, 0.7226], ["O", 0.0843, 0.9627, 0.8809]]}, "definitions": "The barrier for holes is the channel's valence edge less the insulator's, and that for electrons is the insulator's conduction edge less the channel's. By our own rule, the glass's valence edge passes over one filled level for every 20 anions, which in oxides usually puts it 0.2 to 0.7 eV under the highest, and with nitrogen can put it further. Its conduction edge passes over up to as many empty levels that are spread over fewer than ten atoms.", "run_times": ["r²SCAN and HSE06 on the channel's crystal in our DFT code (4 atoms): 11 s on 16 vCPUs (Intel Xeon).", "melt, quench and vibrations of the glass with PET-MAD, 6 runs (99 atoms): 1,688 to 2,262 s each on 4 vCPUs (AMD EPYC).", "r²SCAN relaxation of the glass in our DFT code, 6 runs (99 atoms): 169 to 679 s each on 16 vCPUs (Intel Xeon).", "levels of the glass in our DFT code, once with HSE06 and twice with dielectric-dependent PBE0, 6 runs (99 atoms): 521 to 1,152 s each on 16 vCPUs (Intel Xeon).", "melt and quench of the insulator on the channel with PET-MAD, 10 runs (276 atoms): 483 to 1,301 s each on 16 vCPUs (AMD EPYC, Intel Xeon).", "r²SCAN relaxation of the stack in our DFT code, 10 runs (366 atoms): 375 to 997 s each on 16 vCPUs (Intel Xeon)."]}